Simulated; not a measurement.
{"step": "Pt(CH3)2(CO)2* → Pt(CH3)(CO)2* + CH3*", "face": "PtSi(011)", "about": "Part of a network of reactions for the thermal atomic layer deposition of PtSi on itself. The slab was cut from the crystal at rev-vdW-DF2's lattice (a = 5.657, b = 3.626, c = 5.967 Å), and is 8.2 Å thick, with its lowest 50% of atoms held and Si outermost. In rev-vdW-DF2 it had the lowest surface energy of 37 endings of 9 low-index faces that aren't polar, each in its smallest cell, at chemical potentials midway between those of the film's equilibria with its two neighbouring solids. In rev-vdW-DF2's tests of this slab with Cl, CO and an adatom, a finer k-mesh than the energies' moved an energy of adsorption by up to 0.02 eV (1.4%), and more held layers by 0.11 eV (9.7%), where the percentages are of those energies' mean size.", "method": "Plane-wave PAW DFT in our DFT code. rev-vdW-DF2 made the structures and vibrations, from starts that learned potentials proposed, and r²SCAN+rVV10, optB88-vdW and RPBE are single points on those structures. optB88-vdW is close kin to rev-vdW-DF2, so their agreement shows little, and RPBE has no dispersion, so it binds large fragments too weakly. A star marks what is adsorbed. Each fragment is alone in its cell on a clean face, where a film that grows is crowded and rough. Energies are electronic, with no zero-point energy unless they say so. The slab is Pt48Si48, with its lowest 48 atoms held, in a cell of 1.58 nm² by 25 Å, with a dipole correction. Its k-mesh is 2×2 shifted for structures and 2×2 shifted for energies, which are extrapolated from a Gaussian smearing of 0.2 eV. Each energy had a search for lower electronic states. rev-vdW-DF2's also tested for a magnet, and the other methods have spin only where it found one. Wavenumbers are with the slab held still, so by the reduced mass the stretch of a bond to one of its atoms is too low, by up to about half where that atom is much the lighter. Reactants and products are each at their lowest found, and apart, from runs that aren't among those timed here. For a metal complex that any cycle doses, a whole silane, H2, O2, O3 and N2O, that is only among the forms in which it lands from the gas. Free molecules and solids were relaxed in rev-vdW-DF2 too, in cells and meshes of their own, and each method has one cutoff for them and the slab. Atoms count as bonded within 1.22 times the sum of their covalent radii plus 0.1 Å, and hollows of different stacking aren't told apart.", "search": "The learned potential PET-MAD began 18 scans and 40 guesses with the bonds half made, and refined the lowest, which it also tried at 24 other places. Another learned potential climbed from 32 copies of the lowest tops. DFT tried 4 of the lowest paths, and a lower one may exist. Moves between sites and conformers are taken to be faster than the step. One calculator jumped between all these structures, which is the likely cause of any warning on its trajectory's energy.", "known_errors": ["Against 15 barriers of small molecules on Ru, Rh, Ir and NiAl, derived from measurements (three are those of functionals that match molecular beams, one of them RPBE), the mean absolute error was 0.41 eV (46% of the mean size) in rev-vdW-DF2, 0.50 (55%) in r²SCAN+rVV10, 0.35 (39%) in optB88-vdW and 0.16 (18%) in RPBE. On average rev-vdW-DF2 put the 7 from the gas 0.56 eV (77%) too low, the 5 splittings on the surface 0.29 eV (31%) too low and the 3 recombinations 0.28 eV (22%) too high. In rev-vdW-DF2, 29 differences between them of over 0.2 eV (0.87 on average) were 58% off, and 86% had the right sign. So rev-vdW-DF2 missed our pass mark (0.2 eV and 25%, with differences under 50% off and 85% right in sign). RPBE met it. Trends between faces are barely tested. No measured case had a halogen, a precursor or a large ligand, or was on Mo or a silicide.", "In all 26 whole reactions that were checked against tabulated enthalpies (of metal halides, carbonyls and RuO₄), all four methods put the way from the gaseous precursor to the film too far uphill, by a mean 1.6 to 1.9 eV a molecule (47% to 57% of the mean size). Their spread doesn't show this error, and how it's shared among the steps is unknown.", "A random 162 steps were searched again on PET-MAD alone, about three times as hard and from another seed. In rev-vdW-DF2 its top was over 0.1 eV lower (about 14% of a typical barrier) in 24, and that much higher in 11. Only 10 of the lower ones were converged saddles that lead to the products, and those were at most 0.5 eV lower.", "As a test of the program alone, VASP made r²SCAN+rVV10 single points on the same structures for 1099 steps of smaller fragments without spin. Its barriers differed from our DFT code's by a mean 0.004 eV (0.6% of their mean size), and by at most 0.03."], "outcome": "The top is a saddle that was converged on DFT's forces, with a negative curvature along its mode. DFT relaxations from its two sides gave the structures before and after it. Those could stop at 0.05 eV/Å, so either may be a shelf and no true minimum.", "top_above_the_reactants_eV": {"rev-vdW-DF2": 0.29, "r²SCAN+rVV10": 0.26, "optB88-vdW": 0.35, "RPBE": 0.44, "range": "0.18 eV, 54% of their mean size (0.09 eV without RPBE)"}, "top_above_the_free_molecule_eV": {"rev-vdW-DF2": -1.05, "r²SCAN+rVV10": -1.38, "optB88-vdW": -1.09, "RPBE": 0.24, "range": "1.62 eV, 172% of their mean size (0.33 eV without RPBE)", "signs": "differ, but only by RPBE's"}, "reaction_energy_eV": {"rev-vdW-DF2": -1.43, "r²SCAN+rVV10": -1.62, "optB88-vdW": -1.37, "RPBE": -1.56, "range": "0.25 eV, 17% of their mean size (0.25 eV without RPBE)", "signs": "agree"}, "rates": {"about": "By transition-state theory, at kT/h over the highest in free energy of the top and the two sides, with no tunnelling, diffusion or count of equivalent paths. Where two fragments meet, a constant is per site, and is to be multiplied by both coverages. The adsorbate's atoms vibrate harmonically on a rigid slab, with imaginary modes and those under 50 cm⁻¹ raised to that, which understates the entropy of what is loosely bound.", "°C": [200, 300, 400], "forward": {"rev-vdW-DF2_zero_point_change_to_the_top_eV": -0.02, "rev-vdW-DF2_prefactor_over_the_top_at_300_°C_per_s": "1.1e+12", "log10_rate_constant_per_s": {"rev-vdW-DF2": [9.1, 9.6, 10.0], "r²SCAN+rVV10": [9.5, 9.9, 10.3], "optB88-vdW": [8.5, 9.1, 9.6], "RPBE": [7.5, 8.3, 8.8], "range": [2.0, 1.6, 1.5], "range_without_RPBE": [1.0, 0.8, 0.7]}}, "backward": {"rev-vdW-DF2_zero_point_change_to_the_top_eV": -0.03, "rev-vdW-DF2_prefactor_over_the_top_at_300_°C_per_s": "3.6e+11", "log10_rate_constant_per_s": {"rev-vdW-DF2": [-6.4, -3.3, -1.1], "r²SCAN+rVV10": [-8.1, -4.7, -2.3], "optB88-vdW": [-6.4, -3.3, -1.1], "RPBE": [-9.5, -5.8, -3.2], "range": [3.1, 2.5, 2.1], "range_without_RPBE": [1.7, 1.4, 1.2]}}, "from_the_gas": {"about": "Of an ideal gas that is trapped at every collision, and then either leaves or takes this step, on 15 sites a nm².", "collisions_per_site_and_s_at_10_Pa": [4800.0, 4400.0, 4000.0], "log10_chance_per_collision": {"rev-vdW-DF2": [0.0, 0.0, 0.0], "r²SCAN+rVV10": [0.0, 0.0, 0.0], "optB88-vdW": [0.0, 0.0, 0.0], "RPBE": [-8.8, -8.2, -7.8], "range": [8.8, 8.2, 7.8], "range_without_RPBE": [0.0, 0.0, 0.0]}}}, "in_rev-vdW-DF2": {"apart": {"Pt(CH3)2(CO)2*": "Pt to 1 Si; C to 1 Si", "Pt(CH3)(CO)2*": "Pt to 1 Pt and 2 Si", "CH3*": "C to 1 Si"}, "along_the_path": {"before": {"eV_against_the_top_on_the_structures_mesh": -0.25, "parting_Pt1–C6_Å": 2.14, "bonded": "Pt to 1 Si; C to 1 Si"}, "top": {"eV_against_the_top_on_the_structures_mesh": 0.0, "parting_Pt1–C6_Å": 2.28, "bonded": "Pt to 1 Si; C to 1 Si (×2)"}, "after": {"eV_against_the_top_on_the_structures_mesh": -0.45, "parting_Pt1–C6_Å": 3.33, "bonded": "C to 1 Si (×2)"}}, "at_the_top": {"bonds_to_the_slab_Å": {"Pt1–Si(s)": [2.38], "C6–Si(s)": [2.4], "C10–Si(s)": [1.98]}, "own_bonds_Å": {"Pt1–C2": 2.12, "Pt1–C6": 2.28, "Pt1–C10": 2.09, "C10–O11": 1.19, "Pt1–C12": 1.95, "C12–O13": 1.15}, "bader_charge_e": -1.0, "bader_charges_e": {"Pt1": 0.12, "C2": -0.19, "C6": -0.3, "C10": 0.4, "O11": -1.07, "C12": 1.03, "O13": -1.09}, "work_function_eV": {"clean": 5.07, "with_it": 4.99}, "largest_move_of_a_slab_atom_Å": 0.07, "wavenumbers_cm-1": "121i 31 42 66 67 81 106 110 143 148 215 223 242 333 377 384 412 428 478 507 575 631 741 779 828 1151 1197 1382 1384 1396 1415 1730 2039 2918 2923 3001 3002 3031 3051", "structure_Å": "Pt1 0.00 0.00 2.01; C2 1.23 -1.70 2.29; H3 2.24 -1.54 1.90; H4 1.27 -1.80 3.39; H5 0.83 -2.63 1.87; C6 1.93 1.21 2.13; H7 1.92 2.30 2.01; H8 2.84 0.78 1.70; H9 1.91 0.98 3.21; C10 -1.57 -1.38 1.90; O11 -2.15 -1.95 2.77; C12 -1.20 1.49 2.36; O13 -1.88 2.34 2.73; Si(s) 0.82 1.01 0.01; Si(s) -1.73 -1.58 -0.06"}}, "doubts": ["Some of these results are doubtful; see the notes after them."], "notes_on_the_results": {"doubts": ["On PET-MAD the molecule broke as it landed in 23 of 112 tries, so it probably also has a faster way to split than this one."]}, "run_times": ["a search for a fragment's poses with the learned potential PET-MAD (109 atoms): 2,418 s on 16 vCPUs (Intel Xeon).", "a search for a step's saddles with the learned potential PET-MAD (109 atoms): 1,715 s on 16 vCPUs (AMD EPYC).", "rev-vdW-DF2 search for a saddle and its ends in our DFT code, with the learned potential PET-MAD choosing the steps, 2 runs (109 atoms): 1,021 to 3,932 s each on 16 vCPUs (AMD EPYC).", "rev-vdW-DF2 relaxation of a slab in our DFT code (96 atoms): 43 s on 16 vCPUs (AMD EPYC).", "rev-vdW-DF2 single point on a slab in our DFT code, with a search for lower electronic states, 3 runs (96 to 109 atoms): 25 to 907 s each on 16 vCPUs (AMD EPYC, Intel Xeon).", "r²SCAN+rVV10 single point on a slab in our DFT code, with a search for lower electronic states, 2 runs (96 to 109 atoms): 137 to 222 s each on 16 vCPUs (AMD EPYC, Intel Xeon).", "optB88-vdW single point on a slab in our DFT code, with a search for lower electronic states, 2 runs (96 to 109 atoms): 42 to 62 s each on 16 vCPUs (AMD EPYC).", "RPBE single point on a slab in our DFT code, with a search for lower electronic states, 2 runs (96 to 109 atoms): 25 to 42 s each on 16 vCPUs (AMD EPYC).", "searches for saddles and their ends with a learned potential, and not DFT (109 atoms): 45 s on one shared H100.", "rev-vdW-DF2 force constants of an adsorbate by finite differences in our DFT code, 3 runs (109 atoms): 526 to 838 s each on 16 vCPUs (AMD EPYC)."]}